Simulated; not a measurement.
{"formula": "Tm2Au2Sn", "space_group": "P4_2/mnm", "property": "Mössbauer parameters", "of": {"nucleus": "197Au"}, "method": {"name": "r²SCAN", "program": "our DFT code", "known_error": "Those of linear gold(I) were 11 to 38% too small, and those of square-planar gold(III) up to 1.9 mm/s off, most of all where the measured one is near zero."}, "notes": ["Spin–orbit coupling is left out, which can move the gradients at and beside Au and Sn. In our tests it moved some heavy elements' by next to nothing, and Bi's in Bi₂Se₃ by over half.", "Where the asymmetry is near 1, the signs and Vzz's axis say little.", "The line was fitted to shifts from −1.47 to +2.45 mm/s, so one outside that range may be further off.", "The remaining notes are on the crystal's structure and ground state.", "Tm is calculated as trivalent, with its 4f electrons held in the core, so their moment and levels are left out. Its PAW file is pslibrary's, regenerated with an added f projector that was set by agreement with VASP.", "The ground state's values with spin–orbit coupling are our DFT code's without it, plus the changes that VASP finds in r²SCAN, since our DFT code can't add it with our PAW files that hold 4f electrons in the core."], "values": {"sites": {"Au": {"isomer_shift_mm_per_s": null, "quadrupole_splitting_mm_per_s": 1.09, "Vzz_1e21_V_per_m2": 8.95, "asymmetry": 1.0}}}, "structure": {"cell": {"a": 7.775, "c": 7.37}, "sites": [["Tm", "4f", 0.1567, 0.1567, 0], ["Tm", "4g", 0.3172, 0.6828, 0], ["Au", "8j", 0.3716, 0.3716, 0.2222], ["Sn", "4d", 0, 0.5, 0.25]], "relaxed_in": "r²SCAN", "starting_structure": "a calculated one from the Materials Project"}, "ground_state": {"method": "r²SCAN", "program": "our DFT code", "energy_above_hull_meV_per_atom": 36, "magnetic_order_without_4f_moments": "none"}, "notes_on_the_results": {"notes": ["The parameters are for atoms at rest. Velocities are for the γ ray of 77.3 keV. The splitting has the sign of eQVzz, for the ground level's tabulated quadrupole moment Q of +547 mb (Stone, IAEA, INDC(NDS)-0833, 2021).", "At Au the isomer shift comes out as +5.84 mm/s.", "At Au, a coarser mesh of k-points changes the quadrupole splitting by 0.06 mm/s.", "At Au the asymmetry is so near 1 that the quadrupole splitting and Vzz have no sign.", "By Löwdin's projections in our DFT code, Au's d orbitals hold 9.55 electrons, and dxy + dx²−y² − (dxz + dyz)/2 − dz² is −0.01, with z along the axis of Vzz. These counts move charge from anions to cations, so they compare only between sites with like neighbours, and to about 0.03 electron. A positive imbalance makes Vzz more positive, but uneven p orbitals, which aren't counted, often outweigh it.", "The isomer shift is against a source in Pt, from the density at the nucleus by a straight line that is fitted to the measured shifts of 12 sites. It misses those by nearly a fifth of their range, so the shift isn't given as a value. Any hyperfine field from the 4f moments of Tm is left out."]}, "run_times": {"this_property": ["Our DFT code, r²SCAN single point with electric field gradients (20 atoms, 384 k-points): 76 s on 4 vCPUs (Intel Xeon).", "Our DFT code, r²SCAN single point with electric field gradients on a coarser k-mesh as a check (20 atoms, 200 k-points): 46 s on 4 vCPUs (Intel Xeon).", "Our DFT code, r²SCAN single point (20 atoms, 200 k-points): 25 s on 16 vCPUs (AMD EPYC).", "Together these used 15 vCPU-minutes."]}}